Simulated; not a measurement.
{"formula": "Sc2MnCu3", "space_group": "P6_3/mmc", "property": "magnetocrystalline anisotropy and orbital moments", "method": {"name": "r²SCAN with spin–orbit coupling, in the projected form, by second variation, summed by tetrahedra, without the spins' canting", "program": "dft", "known_error": "On 20 ferromagnetic metals in our tests, given their measured structures and orders, it had the measured easy direction for 16 and the anisotropy constant within a factor of two for 10, but another order can reverse its sign. r²SCAN has no unique form for spins that can tilt. On 60 random magnets with small cells, in the DFT code but with smearing, older PAW data and coarser k-meshes, the spin–orbit part in its multicollinear form, which we trust less, differed from the projected form's by a median of 21%, and had the other sign for 6."}, "notes": ["These values belong to the calculated collinear order, which may well not be the real one, and another order would have others.", "The anisotropy is for 0 K, and includes the dipolar energy. We haven't tested the orbital moments against measurements.", "The remaining notes are on the crystal's structure and ground state.", "r²SCAN can give a metal moments that are too large, or that the real one lacks, and can choose the wrong order."], "caution": "The crystal's structure or ground state is in some doubt; see the notes after the results.", "values": {"anisotropy_constant_MJ_per_m3": -0.08, "anisotropy_energy_meV_per_magnetic_atom": -0.046, "easy_plane_at_right_angles_to": "c", "direction_is_clear_of_the_k_point_error": true, "orbital_moments_μB": {"spins along c": {"Mn": 0.014, "Cu": 0.003}, "spins along a": {"Mn": 0.011, "Cu": 0.006}}}, "structure": {"cell": {"a": 5.102, "c": 8.208}, "sites": [["Sc", "4f", "1/3", "2/3", 0.0595], ["Mn", "2a", 0, 0, 0], ["Cu", "6h", 0.8302, 0.6604, 0.25]], "relaxed_in": "r²SCAN", "starting_structure": "a calculated one from the Alexandria database"}, "ground_state": {"method": "r²SCAN", "program": "dft", "energy_above_hull_meV_per_atom": 40, "magnetic_order": "antiferromagnetic", "kind_of_order_is_decided_in_this_method": false}, "notes_on_the_results": {"notes": ["In the calculated order, spins are parallel out to 4.10 Å, and opposed in 2/3 of the Mn–Mn pairs at 5.10 Å and in 2/3 at 6.55 Å. The real crystal's pattern can be another.", "Spin–orbit coupling is added to the collinear state by second variation. In r²SCAN the spin moments within atomic spheres are Sc ±0.13, Mn ±3.55, Cu ±0.05 μB.", "The spins lie in the plane at right angles to c. Along c they cost 0.046 meV per magnetic atom more, so K = −0.080 MJ/m³, to within about 0.007 from the k-points and how they are summed. The order has less symmetry than the crystal, and this is for the domain whose spins are reversed by the shortest step along [110] and kept by that along a.", "In meV per magnetic atom, the energy along a less that along c is made of −0.095 from spin–orbit coupling in second variation with smearing, +0.008 from removing the smearing and +0.041 from the dipolar fields between the atoms (without a sample's shape). Half the change in each element's spin–orbit energy is Sc −0.033, Mn −0.020, Cu −0.041. That splits what two elements cause together equally between them, and would add up to the first part if second order were exact.", "Orbital moments are means over a site's atoms, projected on orthogonalised (Löwdin) atomic orbitals, in second variation, and positive where parallel to the atom's spin.", "The dipolar part is summed over the spin density of the run without spin–orbit coupling. It leaves out each atom's field on itself, taking an atom to be all the points that lie nearest to it. With touching spheres as the atoms, it would be +0.042 meV per magnetic atom, in place of +0.041.", "In its projected form, r²SCAN sees the spin density only along the direction that is being tested, so a tilt of the spins away from that direction has no exchange field. Symmetry lets the spins cant when they lie along some of these directions. The projected form leaves out the energy of that canting, which can exceed the whole anisotropy, and reverse its sign.", "The finest k-mesh has 864 points. The directions' energies are summed on it by tetrahedra, which have no smearing but converge more slowly with the k-mesh. The density, the spin and orbital moments and the elements' shares have a Gaussian smearing of 0.1 eV. The PAW data and the cutoff, of 528 eV, are the defaults of the DFT code.", "The remaining notes are on the crystal's structure and ground state.", "The magnetic order is undecided, since the lowest states are too close to rank with confidence."]}, "run_times": {"this_property": ["r²SCAN single point (24 atoms, 108 k-points, spin-polarised): 63 s on 8 vCPUs (Intel Xeon).", "NumPy and SciPy, dipolar sum over the spin density: 15 s on 8 vCPUs (Intel Xeon).", "r²SCAN single point with force-theorem magnetic anisotropy, continued from the converged state (24 atoms, 108 k-points, 864-point k-mesh for the non-self-consistent bands, spin-polarised): 16 min on 8 vCPUs (Intel Xeon).", "Together these used 2.3 vCPU-hours."]}}